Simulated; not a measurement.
{"formula": "Rb2PbPuO6", "space_group": "R-3m", "property": "orbital make-up of the electronic states", "method": {"name": "r²SCAN, with Löwdin's projections of the states", "program": "our DFT code", "known_error": "In our tests on 61 crystals, our DFT code and VASP agreed within 0.05 eV on a centre and 1 point on a share nine times in ten, but another choice of orbitals often changes a share by 10 to 60% of itself, and typically moves a centre by 0.1 eV, or by 0.3 for an early metal's d and 0.7 for a metal's p."}, "notes": ["Our DFT code projects the states on free atoms' orbitals, made orthogonal by Löwdin's method, and our own script averages over energy, so counts and shares are approximate.", "A shell's centre is the mean energy of the middle 80% of its filled states, over all its element's atoms, and its marks are the means around their 10% and 90% points. Its count includes its share of the bonds, so a formally empty shell has one too.", "What a shell has below the lowest energy that is counted, as in the 2s bands of N, O and F, is left out, so its count can be short.", "Energies are from the valence-band top, and states are counted down to −12 eV, or −17 for Rb 4p and Pb 6s. A shell may have gaps between its marks, so its centre is a mean and needn't be a level. Weight in a distant band can pull a mark far out, and the centre too.", "In reality the 5f states of Pu are much changed by spin–orbit coupling and by correlation, which are left out, so their figures are only a rough guide.", "The shares of the highest filled and the lowest empty state are means over any states that are degenerate with them. Those within 0.3 eV can differ, since a flatter band nearby can outweigh that state.", "The rest of the states lies in shells that aren't named, such as most elements' outer s, or in no orbital, as between the atoms. Most metals' empty p shells aren't projected on, so their neighbours' counts and shares take in part of that weight.", "The d shell of Pu is wide enough to take in part of the neighbours' states, so its weight in the filled states can be too high.", "These states are calculated without spin–orbit coupling, which would split Pb 6p and Rb 4p.", "The remaining notes are on the crystal's structure and ground state.", "A partly filled 5f shell has several states in r²SCAN, and a calculation can end in one that is up to 0.1 eV per atom above the lowest, with another gap and another ranking of the magnetic orders. An order of the 5f electrons can distort a crystal far more here than it really does: in our tests it strained a cubic one by 3.5%.", "r²SCAN puts the filled 5f levels of plutonium too high and the empty ones too low, so the real gap may be much wider than r²SCAN's, as it was by 1.5 to 2 eV in our tests of three dioxides.", "r²SCAN can choose the wrong magnetic order, or give one to a crystal that really has none."], "caution": "The crystal's structure or ground state is in some doubt; see the notes after the results.", "structure": {"cell": {"a": 6.108, "c": 30.145}, "sites": [["Rb", "6c", 0, 0, 0.1247], ["Rb", "6c", 0, 0, 0.3747], ["Pb", "3a", 0, 0, 0], ["Pb", "3b", 0, 0, 0.5], ["Pu", "6c", 0, 0, 0.2463], ["O", "18h", 0.1503, 0.8497, 0.7155], ["O", "18h", 0.161, 0.839, 0.2079]], "relaxed_in": "r²SCAN", "starting_structure": "a calculated one from the Alexandria database"}, "values": {"filled_shells": {"Rb 4p": {"electrons_per_atom": 5.9, "centre_eV": -9.21, "lower_mark_eV": -9.5, "upper_mark_eV": -8.7}, "Pb 6s": {"electrons_per_atom": 1.4, "centre_eV": -6.42, "lower_mark_eV": -9.1, "upper_mark_eV": -0.9}, "Pb 6p": {"electrons_per_atom": 0.9, "centre_eV": -3.72, "lower_mark_eV": -5.6, "upper_mark_eV": -1.6}, "Pu 6d": {"electrons_per_atom": 1.7, "centre_eV": -3.43, "lower_mark_eV": -6.2, "upper_mark_eV": -2.8}, "Pu 5f": {"electrons_per_atom": 4.8, "centre_eV": -2.19, "lower_mark_eV": -3.4, "upper_mark_eV": -0.8}, "O 2p": {"electrons_per_atom": 4.7, "centre_eV": -2.32, "lower_mark_eV": -4.3, "upper_mark_eV": -0.8}}, "shares_within_0.3_eV_of_the_valence_band_top_percent": {"O 2p": 48, "Pu 5f": 27, "Pb 6s": 15, "Pu 6d": 1, "the rest": 10}, "shares_within_0.3_eV_of_the_conduction_band_bottom_percent": {"Pu 5f": 42, "O 2p": 27, "Pb 6s": 16, "Pu 6d": 2, "Pb 6p": 1, "the rest": 11}, "shares_of_the_highest_filled_state_percent": {"O 2p": 47, "Pu 5f": 26, "Pb 6s": 16, "the rest": 11}, "shares_of_the_lowest_empty_state_percent": {"Pu 5f": 47, "O 2p": 24, "Pb 6s": 15, "Pu 6d": 2, "Pb 6p": 1, "the rest": 10}}, "ground_state": {"method": "r²SCAN", "program": "our DFT code", "energy_above_hull_meV_per_atom": 34, "magnetic_order": "antiferromagnetic"}, "notes_on_the_results": {"notes": ["The highest energy at which Rb 4p holds most of the states is −8.92 eV, and the next band begins 1.10 eV above that.", "The remaining notes are on the crystal's structure and ground state.", "The crystal's relaxation began in space group Fm-3m with 10 atoms in the primitive cell, and didn't keep that symmetry.", "The ground state's moments on plutonium are the spins alone, without the orbital moments that spin–orbit coupling brings. The real moments on plutonium, and their order, may be quite different, or they may vanish.", "Against the structure on which the magnetic orders were first compared, the lowest one's relaxation shifts atoms by up to 0.15 Å.", "The ground state's band edges weren't searched for again with spin–orbit coupling, so its gap with that may be too wide."]}, "run_times": {"this_property": ["Our DFT code, r²SCAN single point with density of states (40 atoms, 6×6×6 k-mesh, 11×11×11 k-mesh for the density of states, spin-polarised): 14 min on 16 vCPUs (Intel Xeon)."]}}